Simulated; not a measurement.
{"formula": "Bi2ZnPdO6", "space_group": "R3", "property": "Seebeck coefficient against doping and temperature", "of": {"carriers": "holes"}, "method": {"name": "Boltzmann equation at a constant relaxation time, on HSE06's bands with spin–orbit coupling, as our own script fitted them to its levels and r²SCAN's", "program": "The DFT code and BoltzTraP2 26.3.1", "known_error": "In our tests on 16 doped crystals with gaps under 1 eV in r²SCAN, it missed 66 measured coefficients by 20 μV/K in the median, and nine in ten by under 70."}, "notes": ["BoltzTraP2 interpolated the bands from 294 k-points that symmetry leaves distinct, and misses further points near the edges by about 1 meV.", "Each mass is that of one parabolic band with as many holes and the same conductivity or Seebeck coefficient.", "The values without an axis are for grains of all orientations side by side.", "While one sign of carrier conducts, the coefficient depends on how the relaxation time changes with energy, and not on its length. The second set of values has scattering in proportion to the density of states, which in doped crystals missed measurements by more, nearly always falling short, and sometimes had the wrong sign.", "Doping only moves the Fermi level in the static crystal's bands, which is crude at 10²¹ per cm³. Phonon drag and polarons are left out, and whether the crystal can be so doped or so heated isn't calculated.", "The remaining notes are on the crystal's structure and ground state.", "The gap of an oxide of Zn, Cd, In or tetravalent Sn in r²SCAN is often half the real one."], "caution": "Some of these results are doubtful; see the notes after them.", "structure": {"cell": {"a": 5.636, "c": 13.799}, "sites": [["Bi", "3a", 0, 0, 0], ["Bi", "3a", 0, 0, 0.4944], ["Zn", "3a", 0, 0, 0.226], ["Pd", "3a", 0, 0, 0.7133], ["O", "9b", 0.0989, 0.3493, 0.7865], ["O", "9b", 0.103, 0.7406, 0.2877]], "relaxed_in": "r²SCAN", "starting_structure": "a calculated one from the Alexandria database"}, "values": {"net_doping_per_cm3": [1e+18, 1e+19, 1e+20, 1e+21], "seebeck_coefficient_microvolt_per_K": {"300 K": [644, 446, 256, 118], "600 K": [761, 563, 367, 185], "900 K": [817, 619, 421, 229]}, "seebeck_coefficient_with_scattering_by_density_of_states_microvolt_per_K": {"300 K": [571, 373, 180, 32], "600 K": [675, 477, 281, 108], "900 K": [740, 545, 348, 163]}, "seebeck_coefficient_by_axis_microvolt_per_K": {"a": {"300 K": [678, 480, 291, 153], "600 K": [802, 604, 407, 220], "900 K": [854, 656, 458, 264]}, "c": {"300 K": [634, 436, 245, 102], "600 K": [741, 543, 347, 165], "900 K": [792, 594, 396, 204]}}, "conductivity_over_relaxation_time_1e18_per_ohm_m_s": {"300 K": [0.014, 0.14, 1.3, 10], "600 K": [0.0096, 0.096, 0.95, 8.4], "900 K": [0.0075, 0.075, 0.75, 6.9]}, "conductivity_over_relaxation_time_by_axis_1e18_per_ohm_m_s": {"a": {"300 K": [0.0049, 0.049, 0.49, 4.9], "600 K": [0.0047, 0.047, 0.47, 4.7], "900 K": [0.0045, 0.045, 0.45, 4.4]}, "c": {"300 K": [0.031, 0.31, 3.0, 21], "600 K": [0.019, 0.19, 1.9, 16], "900 K": [0.014, 0.14, 1.3, 12]}}, "undoped_seebeck_coefficient_microvolt_per_K": {"900 K": -724}, "undoped_seebeck_coefficient_with_scattering_by_density_of_states_microvolt_per_K": {"900 K": -968}, "undoped_seebeck_coefficient_by_axis_microvolt_per_K": {"a": {"900 K": -858}, "c": {"900 K": -500}}, "undoped_conductivity_over_relaxation_time_1e18_per_ohm_m_s": {"900 K": 0.00033}, "undoped_conductivity_over_relaxation_time_by_axis_1e18_per_ohm_m_s": {"a": {"900 K": 0.00031}, "c": {"900 K": 0.00037}}, "undoped_carriers_of_each_sign_per_cm3": {"900 K": 6900000000000000.0}, "fermi_level_below_the_valence_band_top_eV": {"300 K": [-0.13, -0.07, -0.01, 0.08], "600 K": [-0.33, -0.21, -0.09, 0.04], "900 K": [-0.56, -0.38, -0.2, -0.01]}, "conductivity_mass_in_electron_masses": {"300 K": [2.1, 2.1, 2.2, 2.8], "600 K": [2.9, 2.9, 3.0, 3.4], "900 K": [3.7, 3.7, 3.8, 4.1]}, "seebeck_mass_in_electron_masses": {"300 K": [3.2, 3.2, 3.3, 4.4], "600 K": [4.0, 4.0, 4.0, 4.2], "900 K": [4.1, 4.1, 4.1, 4.1]}, "highest_power_factor_over_relaxation_time_1e10_W_per_m_K2_s": {"300 K": 14, "600 K": 29, "900 K": 37}, "doping_at_that_power_factor_per_cm3": {"300 K": 1e+21, "600 K": 1e+21, "900 K": 1e+21}, "seebeck_coefficient_at_that_power_factor_microvolt_per_K": {"300 K": 118, "600 K": 185, "900 K": 229}, "gap_of_these_bands_eV": 1.74}, "ground_state": {"method": "r²SCAN", "program": "dft", "energy_above_hull_meV_per_atom": 40, "magnetic_order": "none"}, "notes_on_the_results": {"notes": ["The bands are r²SCAN's, corrected by a fit to HSE06's own levels at 51 k-points. Near the edges the fit misses a point that is left out of it by about 3 meV, on average.", "The bands have a gap of 1.74 eV, against a gap of 0.90 eV in r²SCAN with spin–orbit coupling.", "Within 0.3 eV of their top, the valence bands have maxima at the zone-boundary point k = (0, 0, 1.5) (one valley) and at a point near k = (0.26, 0.27, 1.17) (6 valleys, in one spin–orbit branch, 0.28 eV lower). Here k is in the reciprocal axes of the conventional cell. Valleys with a barrier of under 15 meV between them count as one. Where the coupling parts the spins, a valley that is named for a point may lie beside it.", "The undoped values hang on the gap, and the coefficient above all on the assumption that electrons and holes have the same relaxation time. At 900 K they hold only for a perfect crystal, since a real one's defects can outnumber so few carriers. At 900 K the coefficient can be tens of μV/K off, since the sums count no state over 18 kT from the Fermi level. At 300 and 600 K the gap is too wide for the sums to give them.", "The highest power factor is sought among the dopings of 10¹⁷ to 10²¹ per cm³ that give the coefficient the carriers' own sign, and leave the Fermi level within 0.5 eV of the gap. At 300, 600 and 900 K it is still rising at one of those limits."]}, "run_times": {"this_property": ["r²SCAN+SOC single point with band energies, 6 runs (10 atoms, 4×4×4 k-mesh): from 13 s (bands at 30 k-points) to 43 s (bands at 130 k-points) on 16 vCPUs (Intel Xeon), summing to 2.5 min.", "r²SCAN+SOC single point with band energies (10 atoms, 4×4×4 k-mesh, bands at 6 k-points): 20 s on 4 vCPUs (Intel Xeon).", "Gaussian-process model of a hybrid's correction to the bands, 3 runs: 2 s each on 4 vCPUs (AMD EPYC), summing to 6 s.", "HSE06+SOC single point with band energies, 2 runs (10 atoms, 3×3×3 k-mesh, light settings): 3.6 min (bands at 20 k-points) and 5.0 min (bands at 25 k-points) on 16 vCPUs (Intel Xeon).", "BoltzTraP2, band interpolation and Boltzmann transport (10 atoms, 12 bands, 294 irreducible k-points): 8 s on 4 vCPUs (AMD EPYC).", "BoltzTraP2, band interpolation and search for valleys (10 atoms, 12 bands, 294 irreducible k-points): 4 s on 4 vCPUs (AMD EPYC).", "Together these used 3.0 vCPU-hours."]}}